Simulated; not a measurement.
{"formula": "Y2Pt3ZnAl4", "space_group": "P-4m2", "property": "optical response and colour of a metal", "method": {"name": "r²SCAN", "program": "dft", "known_error": "In our tests on 21 metals, its reflectance near 633 nm missed the measured one by 4 percentage points in the median, but by 19 to 28 in copper, TiN and AuAl₂, and in an earlier test by 38 in VN."}, "notes": ["The spectrum is that of independent particles, without local fields or spin–orbit coupling. The free electrons' damping isn't calculated, but taken as 0.1 eV. The transitions between bands are smeared by 0.1 eV, and their lifetimes, which would smooth peaks and dips, are left out.", "A reflectance is a flat surface's at normal incidence, and the colour is that of its mirror reflection in daylight. They and ε are means over polarisations. The film is free-standing and has that mean ε, and the sunlight is AM1.5G. The sphere is far smaller than the wavelength, and a value for a range is a mean over photon energy.", "The lowest plasmon is taken as the first energy at which ε₁ rises through zero with an ε₂ under 2, or under 5 if that zero is sharp. The strongest peak of energy loss can lie far higher. Over 8 eV ε₁ often grazes zero, so the plasmon can be many eV wide, and another zero could have counted. Its energy hasn't been tested against measurement."], "structure": {"cell": {"a": 4.167, "c": 10.556}, "sites": [["Y", "2g", 0, 0.5, 0.2508], ["Pt", "1a", 0, 0, 0], ["Pt", "2g", 0, 0.5, 0.6343], ["Zn", "1b", 0.5, 0.5, 0], ["Al", "1c", 0.5, 0.5, 0.5], ["Al", "1d", 0, 0, 0.5], ["Al", "2g", 0, 0.5, 0.8661]], "relaxed_in": "r²SCAN", "starting_structure": "a calculated one from the Alexandria database"}, "values": {"unscreened_plasma_energy_of_free_electrons_eV": 4.88, "least_unscreened_plasma_energy_over_polarisations_eV": 3.06, "polarisation_of_plasmon_and_onset": "across c", "lowest_plasmon_eV": 15.06, "interband_onset_eV": null, "reflectance_percent": {"450 nm": 44, "550 nm": 56, "633 nm": 68, "650 nm": 69}, "permittivity_at_633_nm": {"ε1": -11, "ε2": 12}, "interband_ε2": {"0.5 eV": 87, "0.75 eV": 44, "1 eV": 32, "1.25 eV": 22, "1.5 eV": 23, "2 eV": 10, "3 eV": 7.0, "5 eV": 8.0}, "plasmonic_quality_−ε1/ε2_at_633_nm": 0.93, "colour_CIELAB": {"L*": 81, "a*": 2, "b*": 12, "C*": 12}, "sunlight_absorbed_by_an_opaque_piece_percent": 34, "daylight_through_a_10_nm_film_percent": 38, "width_of_hyperbolic_range_eV": 0.0, "absorption_of_a_small_sphere_in_water_um2_per_um3": {"400 to 700 nm": 28, "700 to 1350 nm": 4.6}, "mean_interband_ε2_from_800_to_2500_nm": 36}, "ground_state": {"method": "r²SCAN", "program": "dft", "energy_above_hull_meV_per_atom": 33, "magnetic_order": "none"}, "notes_on_the_results": {"notes": ["The free electrons' plasma energy is 4.88 eV (5.6 across c and 3.1 along c). The plasmon is given for light polarised across c, where the crystal conducts best. That polarisation's ε₁ first rises through zero at 3.28 eV, but with an ε₂ of 5.6 that is too damped to count as a plasmon. The lowest zero that is sharp, or has little loss, is the plasmon at 15.06 eV.", "Up to 8 eV, the mean ε₂ of the transitions between bands has a local peak of 10 at 4.2 eV. For light polarised across c, the ε₂ of the transitions between bands is already over 1 at 0.3 eV, the lowest energy that is looked at, so no onset is given. A clear window, in which it stays under 1 just above the plasmon, is looked for only where the plasmon lies under 5 eV.", "At 633 nm, depending on the polarisation, it reflects 66% across c and 71% along c, a contrast of 5 points.", "Between 0.5 and 5 eV, a small sphere of it in water absorbs with its most prominent peak at 3.16 eV, where its cross-section for each volume is 42 μm² per μm³ and ε is −1.1 + 6.0i for the polarisation that absorbs most. By 5 eV that cross-section has risen further, to 60. The sphere's plasmon needs ε₁ near −3.5 and a small ε₂.", "From 2.77 eV to 3.27 eV, ε₁ is negative for one polarisation and positive for another, and that is the widest of several such stretches. But to count as hyperbolic it has to be larger in size than ε₂ in both, and no such range is 0.05 eV wide. Within that stretch it comes nearest at 2.92 eV, where ε is −2.2 + 7.0i across c and 1.7 + 7.2i along c."]}, "run_times": {"this_property": ["r²SCAN single point with independent-particle optics (10 atoms, 324 k-points, 162-point k-mesh for the optics, 133 bands, k·p interpolation between the k-points): 90 s on 4 vCPUs (AMD EPYC)."]}}